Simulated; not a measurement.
{"formula": "Fr2KTlCl6", "space_group": "Fm-3m", "property": "relaxed structure and formation energy", "method": {"name": "r²SCAN+rVV10", "program": "dft", "known_error": "On compounds with a large volume per atom in our tests, it missed measured formation enthalpies by 0.06 eV per atom and volumes by 1.7% on average."}, "notes": ["A learned potential took the relaxation's first steps, and DFT finished it. No distortion of lower symmetry was looked for, except any that an order of spins or orbitals brings, so the crystal may be unstable against one.", "The values with spin–orbit coupling rest on a further run, with no atom moved. All the others leave it out.", "The hull is built from a list of measured and predicted phases of these elements, in the same method. Most of those were relaxed by a learned potential and then loosely by DFT, which in a few left the potential's cell as it was.", "The formation energy is relative to bcc Fr (a calculated form, as the solid has never been made), bcc K, hcp Tl and Cl₂ molecules.", "Our list of phases has no other structure of this formula, so none was compared.", "Nearly all the compounds of Fr from which the hull is built are copies of like elements' compounds, so a missing competing phase is likelier than usual.", "Francium has no stable isotope, so this crystal is radioactive.", "The gap of a halide in r²SCAN+rVV10 is typically 25 to 35% too narrow, by our tests."], "values": {"formation_energy_eV_per_atom": -1.822, "energy_above_hull_meV_per_atom": 2, "band_gap_eV": 2.91, "gap_is_direct": true, "least_direct_gap_eV": 2.91, "density_g_per_cm3": 4.48, "volume_Å3_per_atom": 33.46, "magnetic_order": "none", "formation_energy_with_spin_orbit_eV_per_atom": -1.813, "band_gap_with_spin_orbit_eV": 2.9, "least_direct_gap_with_spin_orbit_eV": 2.9, "dimensions_of_bonding": 3, "is_polar": false, "nearest_neighbours_Å": {"Tl–Cl": 2.58, "K–Cl": 2.93, "Fr–Cl": 3.9}, "neighbours": {"Fr": "12 Cl at 3.90 Å [FrCl₁₂ cuboctahedron]", "K": "6 Cl at 2.93 Å [KCl₆ octahedron]", "Tl": "6 Cl at 2.58 Å [TlCl₆ octahedron]", "Cl": "1 Tl at 2.58 Å, 1 K at 2.93 Å and 4 Fr at 3.90 Å"}, "lowest_mixture_of_other_formulas": [{"formula": "Fr2TlCl5", "space_group": "Pnma", "share_of_atoms": 0.8, "formation_energy_eV_per_atom": -1.708, "structure_is_by_analogy": true}, {"formula": "KCl", "space_group": "Fm-3m", "share_of_atoms": 0.2, "formation_energy_eV_per_atom": -2.288, "structure_is_from": "the Materials Project"}], "energy_above_that_mixture_meV_per_atom": 2}, "structure": {"cell": {"a": 11.021}, "sites": [["Fr", "8c", 0.25, 0.25, 0.25], ["K", "4a", 0, 0, 0], ["Tl", "4b", 0.5, 0.5, 0.5], ["Cl", "24e", 0.2657, 0, 0]], "relaxed_in": "r²SCAN+rVV10", "before_relaxation": {"source": "a guess, made by putting other elements into another crystal's structure, with its cell estimated from like compounds, by learned potentials and a fit to DFT's volumes", "space_group": "Fm-3m", "cell": {"a": 11.204}, "sites": [["Fr", "8c", 0.25, 0.25, 0.25], ["K", "4a", 0, 0, 0], ["Tl", "4b", 0.5, 0.5, 0.5], ["Cl", "24e", 0.2664, 0, 0]]}}, "notes_on_the_results": {"notes": ["The relaxed crystal is itself among the listed phases, one built by analogy with a form of Cs₂KTlCl₆.", "No moments survive from a start with parallel spins.", "The band gap is direct, at Γ."]}, "run_times": {"relaxation_and_ground_state": ["The learned potential PET-MAD, first guess at the structure, which DFT may not use (10 atoms): 12 s on 4 vCPUs (AMD EPYC).", "r²SCAN+rVV10 single point, 3 runs (10 atoms): from 21 s (16 k-points) to 42 s (3×3×3 k-mesh, spin-polarised) on 4 vCPUs (Intel Xeon), summing to 85 s.", "r²SCAN+rVV10 relaxation (10 atoms, 3×3×3 k-mesh, 4 steps): 46 s on 4 vCPUs (Intel Xeon).", "r²SCAN+rVV10 single point with band energies, 2 runs (10 atoms, 3×3×3 k-mesh): 22 s (bands at 5 k-points) and 24 s (bands at 20 k-points) on 4 vCPUs (Intel Xeon).", "r²SCAN+rVV10+SOC single point with band energies (10 atoms, 16 k-points, bands at 6 k-points): 24 s on 16 vCPUs (Intel Xeon).", "Together these used 19 vCPU-minutes."]}}